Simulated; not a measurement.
{"formula": "CaLaY", "space_group": "P4/nmm", "property": "altermagnetism and spin splitting", "method": {"name": "r²SCAN", "program": "dft", "known_error": "Its classing of a given order agreed with a second analysis for all 137 antiferromagnets in our tests, so it is as sure as the calculated order and structure."}, "notes": ["The remaining notes are on the crystal's structure and ground state.", "r²SCAN can give a metal moments that are too large, or that the real one lacks, and can choose the wrong order."], "caution": "The crystal's structure or ground state is in some doubt; see the notes after the results.", "values": {"is_altermagnet": false, "largest_spin_moment_within_a_sphere_μB": 0.59}, "structure": {"origin_choice": 2, "cell": {"a": 3.729, "c": 16.54}, "sites": [["Ca", "2c", 0.25, 0.25, 0.0927], ["La", "2c", 0.25, 0.25, 0.4179], ["Y", "2c", 0.25, 0.25, 0.7355]], "relaxed_in": "r²SCAN", "starting_structure": "a calculated one from the Alexandria database"}, "ground_state": {"method": "r²SCAN", "program": "dft", "energy_above_hull_meV_per_atom": 35, "magnetic_order": "antiferromagnetic"}, "notes_on_the_results": {"notes": ["In the calculated order, spins are parallel out to 8.34 Å, and opposed in all of the Y–Y pairs at 9.14 Å and in none at 9.77 Å. The real crystal's pattern can be another.", "It isn't an altermagnet, since a translation takes one spin's atoms to the other's, which makes the two spins' bands the same at every k-point. None of the orders that were searched is one.", "The remaining notes are on the crystal's structure and ground state.", "Against the structure on which the magnetic orders were first compared, the lowest one's relaxation strains the crystal by up to 2.9%."]}}